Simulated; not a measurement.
{"formula": "Zn3Ta2O8", "space_group": "C2/c", "property": "infrared spectrum", "method": {"name": "r²SCAN, from the harmonic vibrations at Γ and the Born charges", "program": "dft", "known_error": "In our tests of r²SCAN on 200 measured infrared and Raman lines of 41 crystals, half of the frequencies were within 1.6% and nine in ten within 7%, soft ones worst, but no intensity was compared with a measurement."}, "notes": ["By symmetry, the optical modes are 19Ag + 20Bg, seen in Raman spectra alone; and 18Au + 18Bu, seen in infrared spectra alone.", "The lines are at their harmonic, transverse frequencies. Stability away from Γ wasn't calculated. Only some are described one by one, mostly the strongest. Intensities are areas, averaged over directions and for a mole of the formula as it's written. A relative one has the largest as 100, and is null where symmetry forbids the line. Brackets give the direction of the field that is absorbed. Only the main shares of the kinetic energy are given. A line with no motion named may still stretch bonds.", "The values leave out spin–orbit coupling.", "The remaining notes are on the crystal's structure and ground state.", "In a wide-gap oxide of Ti, V, Nb, Ta, Mo or W, the gap in r²SCAN is typically 0 to 15% below the measured edge of absorption, by our tests."], "caution": "Some of these results are doubtful; see the notes after them.", "values": {"infrared_active_lines": 36, "strongest_line_cm-1": 441, "its_intensity_km_per_mol": 1390, "total_intensity_km_per_mol": 11784, "highest_polar_longitudinal_frequency_cm-1": 816, "lines": [{"frequency_cm-1": 68, "symmetry": "Bu (⊥ b)", "relative_intensity": 0, "raman_active": false, "kinetic_energy": "Ta 57%, Zn 32%"}, {"frequency_cm-1": 325, "symmetry": "Bu (⊥ b)", "relative_intensity": 41, "raman_active": false, "kinetic_energy": "O 85%"}, {"frequency_cm-1": 386, "symmetry": "Bu (⊥ b)", "relative_intensity": 84, "raman_active": false, "kinetic_energy": "O 78%, Zn 18%", "motion": "stretches Zn–O"}, {"frequency_cm-1": 441, "symmetry": "Bu (⊥ b)", "relative_intensity": 100, "raman_active": false, "kinetic_energy": "O 91%", "motion": "stretches Ta–O and Zn–O"}, {"frequency_cm-1": 459, "symmetry": "Au (∥ b)", "relative_intensity": 92, "raman_active": false, "kinetic_energy": "O 92%", "motion": "stretches Zn–O and Ta–O"}, {"frequency_cm-1": 498, "symmetry": "Bu (⊥ b)", "relative_intensity": 43, "raman_active": false, "kinetic_energy": "O 93%", "motion": "stretches Zn–O and Ta–O"}, {"frequency_cm-1": 595, "symmetry": "Bu (⊥ b)", "relative_intensity": 39, "raman_active": false, "kinetic_energy": "O 97%", "motion": "stretches Ta–O and Zn–O"}, {"frequency_cm-1": 639, "symmetry": "Bu (⊥ b)", "relative_intensity": 83, "raman_active": false, "kinetic_energy": "O 93%", "motion": "stretches Ta–O"}, {"frequency_cm-1": 662, "symmetry": "Au (∥ b)", "relative_intensity": 42, "raman_active": false, "kinetic_energy": "O 95%", "motion": "stretches Ta–O and Zn–O"}, {"frequency_cm-1": 823, "symmetry": "Ag", "relative_intensity": null, "raman_active": true, "kinetic_energy": "O 98%", "motion": "stretches Ta–O and Zn–O"}], "all_absorbing_lines_cm-1": [68, 71, 107, 111, 128, 143, 148, 155, 192, 209, 220, 228, 246, 259, 278, 285, 300, 304, 325, 374, 386, 416, 441, 459, 490, 498, 505, 526, 550, 595, 595, 639, 662, 702, 777, 797], "their_relative_intensities": [0, 0, 0, 0, 0, 9, 3, 5, 14, 10, 37, 29, 0, 3, 17, 28, 2, 16, 41, 15, 84, 5, 100, 92, 23, 43, 3, 37, 13, 39, 36, 83, 42, 1, 9, 6]}, "structure": {"cell": {"a": 8.865, "b": 8.411, "c": 9.504, "beta": 116.09}, "sites": [["Zn", "4e", 0, 0.2378, 0.25], ["Zn", "8f", 0.1579, 0.4778, 0.9954], ["Ta", "8f", 0.0813, 0.1424, 0.6272], ["O", "8f", 0.0401, 0.1014, 0.1045], ["O", "8f", 0.0547, 0.3639, 0.5905], ["O", "8f", 0.15, 0.1345, 0.8552], ["O", "8f", 0.1968, 0.3767, 0.3548]], "relaxed_in": "r²SCAN", "starting_structure": "a calculated one from the Materials Project"}, "ground_state": {"method": "r²SCAN", "program": "dft", "energy_above_hull_meV_per_atom": 0, "magnetic_order": "none"}, "notes_on_the_results": {"notes": ["The second strongest line, at 459 cm⁻¹, is 92% as strong as the strongest, so a small error could make them change places.", "The Born charges, as means over directions and each element's atoms, are 2.36 for Zn, 5.86 for Ta and −2.35 for O."]}, "run_times": {"this_property": ["r²SCAN DFPT Γ-point phonons, permittivity and Born charges with their ground state (26 atoms, 32 k-points, 128-point k-mesh for the field's response in a reduced basis): 25 min on 16 vCPUs (AMD EPYC)."]}}